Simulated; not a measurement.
{"formula": "SrCaP2", "space_group": "P-62m", "property": "orbital make-up of the electronic states", "method": {"name": "r²SCAN+rVV10, with Löwdin's projections of the states", "program": "our DFT code", "known_error": "In our tests on 61 crystals, our DFT code and VASP agreed within 0.05 eV on a centre and 1 point on a share nine times in ten, but another choice of orbitals often changes a share by 10 to 60% of itself, and typically moves a centre by 0.1 eV, or by 0.3 for an early metal's d and 0.7 for a metal's p."}, "notes": ["Our DFT code projects the states on free atoms' orbitals, made orthogonal by Löwdin's method, and our own script averages over energy, so counts and shares are approximate.", "A shell's centre is the mean energy of the middle 80% of its filled states, over all its element's atoms, and its marks are the means around their 10% and 90% points. Its count includes its share of the bonds, so a formally empty shell has one too.", "Energies are from the valence-band top, and states are counted down to −17 eV. A shell may have gaps between its marks, so its centre is a mean and needn't be a level. Weight in a distant band can pull a mark far out, and the centre too.", "The shares of the highest filled and the lowest empty state are means over any states that are degenerate with them. Those within 0.3 eV can differ, since a flatter band nearby can outweigh that state.", "The rest of the states lies in shells that aren't named, such as most elements' outer s, or in no orbital, as between the atoms. Most metals' empty p shells aren't projected on, so their neighbours' counts and shares take in part of that weight.", "The empty d shells of Sr and Ca are projected on for the shares, and not for the counts.", "The d shells of Sr and Ca are wide enough to take in part of the neighbours' states, so their weight in the filled states can be too high."], "caution": "The crystal's structure or ground state is in some doubt; see the notes after the results.", "structure": {"cell": {"a": 7.794, "c": 5.924}, "sites": [["Sr", "3f", 0.3618, 0, 0], ["Ca", "3g", 0.6927, 0, 0.5], ["P", "2e", 0, 0, 0.194], ["P", "4h", "1/3", "2/3", 0.3093]], "relaxed_in": "r²SCAN+rVV10", "starting_structure": "a calculated one, made by putting other elements into a structure from the Materials Project or the Crystallography Open Database and relaxing it with the learned potential PET-OMat"}, "values": {"filled_shells": {"P 3p": {"electrons_per_atom": 4.5, "centre_eV": -2.39, "lower_mark_eV": -4.7, "upper_mark_eV": -0.8}}, "shares_within_0.3_eV_of_the_valence_band_top_percent": {"P 3p": 77, "Ca 3d": 10, "Sr 4d": 10, "the rest": 2}, "shares_within_0.3_eV_of_the_conduction_band_bottom_percent": {"P 3p": 33, "Sr 4d": 24, "Ca 3d": 23, "the rest": 20}, "shares_of_the_highest_filled_state_percent": {"P 3p": 82, "Ca 3d": 9, "Sr 4d": 8, "the rest": 1}, "shares_of_the_lowest_empty_state_percent": {"Sr 4d": 42, "P 3p": 29, "Ca 3d": 3, "the rest": 27}}, "ground_state": {"method": "r²SCAN+rVV10", "program": "our DFT code", "energy_above_hull_meV_per_atom": 0, "magnetic_order": "none"}, "notes_on_the_results": {"notes": ["The remaining notes are on the crystal's structure and ground state.", "At its size, the gap in r²SCAN+rVV10 is typically 20 to 40% too narrow, by our tests, and can be under half the real one."]}, "run_times": {"this_property": ["Our DFT code, r²SCAN+rVV10 single point with density of states, 2 runs (12 atoms, 5×5×5 k-mesh, 810-point k-mesh for the density of states): 21 to 25 s each on 16 vCPUs (AMD EPYC).", "Of these, the runs added for the analysis of the shells (methods run: r²SCAN+rVV10) used 5.6 vCPU-minutes.", "Of these, the runs added for the analysis of the band edges (methods run: r²SCAN+rVV10) used 6.7 vCPU-minutes.", "A calculation may also rest on runs that weren't added for it."]}}